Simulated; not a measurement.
{"formula": "Ta2NiTe7", "space_group": "C2/m", "property": "electric field gradients and quadrupole couplings", "method": {"name": "r²SCAN+rVV10", "program": "our DFT code", "known_error": "In our tests on 74 crystals, 83 quadrupole couplings of various elements lay typically 10% from the measured ones, and within 25% four times in five, though small ones can be far off."}, "notes": ["The gradients are for atoms at rest. Vzz is the tensor's principal value of largest size. A coupling is the size of eQVzz/h, for the isotope's tabulated quadrupole moment Q (Stone, IAEA, INDC(NDS)-0833, 2021). A site's number counts its element's sites in the structure's order.", "Spin–orbit coupling is left out, which can move the gradients at and beside Ta and Te. In our tests it moved some heavy elements' by next to nothing, and Bi's in Bi₂Se₃ by over half.", "The gradient at Ni is less sure than the known error says. In our repeats of gradients over 0.3 × 10²¹ V/m² that passed our other checks, our DFT code's and VASP's sizes differed by over a quarter at 17 of 48 sites of Ni and 12 of 44 of Ir, against 4% of all others."], "caution": "Some of these results are doubtful; see the notes after them.", "structure": {"cell": {"a": 15.469, "b": 3.709, "c": 20.006, "beta": 110.09}, "sites": [["Ni", "4i", 0.1908, 0, 0.2027], ["Ta", "4i", 0.2698, 0, 0.9061], ["Ta", "4i", 0.3506, 0, 0.6045], ["Te", "4i", 0.0197, 0, 0.4147], ["Te", "4i", 0.0656, 0, 0.2873], ["Te", "4i", 0.1423, 0, 0.9845], ["Te", "4i", 0.2454, 0, 0.7029], ["Te", "4i", 0.2976, 0, 0.447], ["Te", "4i", 0.3463, 0, 0.1803], ["Te", "4i", 0.4191, 0, 0.8683]], "relaxed_in": "r²SCAN+rVV10", "starting_structure": "a calculated one from the Open Quantum Materials Database"}, "values": {"sites": {"Ni": {"Vzz_1e21_V_per_m2": -3.99, "asymmetry": 0.34, "Vzz_axis": "towards a neighbouring Te", "isotope": "61Ni", "quadrupole_coupling_size_MHz": 15.6, "highest_NQR_line_MHz": 7.97}, "Ta1": {"Vzz_1e21_V_per_m2": -16.8, "asymmetry": 0.38, "isotope": "181Ta", "quadrupole_coupling_size_MHz": 1284, "highest_NQR_line_MHz": 271}, "Ta2": {"Vzz_1e21_V_per_m2": 5.76, "asymmetry": 0.52, "isotope": "181Ta", "quadrupole_coupling_size_MHz": 441, "highest_NQR_line_MHz": 91.9}, "Te1": {"Vzz_1e21_V_per_m2": 26.5, "asymmetry": 0.18}, "Te2": {"Vzz_1e21_V_per_m2": 52.7, "asymmetry": 0.15}, "Te3": {"Vzz_1e21_V_per_m2": 12.0, "asymmetry": 0.87}, "Te4": {"Vzz_1e21_V_per_m2": -23.0, "asymmetry": 0.52}, "Te5": {"Vzz_1e21_V_per_m2": -16.2, "asymmetry": 0.56}, "Te6": {"Vzz_1e21_V_per_m2": 17.7, "asymmetry": 0.89}, "Te7": {"Vzz_1e21_V_per_m2": -30.4, "asymmetry": 0.23}}}, "ground_state": {"method": "r²SCAN+rVV10", "program": "our DFT code", "energy_above_hull_meV_per_atom": 20, "magnetic_order": "none"}, "notes_on_the_results": {"notes": ["By Löwdin's projections, Ni's d orbitals hold 8.86 electrons, and dxy + dx²−y² − (dxz + dyz)/2 − dz² is −0.17, with z along the axis of Vzz. These counts move charge from anions to cations, so they compare only between sites with like neighbours, and to about 0.03 electron. A positive imbalance makes Vzz more positive, but uneven p orbitals, which aren't counted, often outweigh it.", "At Ta1, Ta2, Te1, Te2, Te3, Te4, Te5, Te6 and Te7, a coarser mesh of k-points may change the gradient by up to a quarter, or by 0.04 × 10²¹ V/m² where it is small.", "Where the asymmetry is near 1, Vzz's sign and axis say little."]}, "run_times": {"this_property": ["Our DFT code, r²SCAN+rVV10 single point with electric field gradients, 2 runs (20 atoms): 32 s (216 k-points) and 96 s (441 k-points) on 16 vCPUs.", "Our DFT code, r²SCAN+rVV10 single point (20 atoms, 216 k-points): 1.7 min on 16 vCPUs (Intel Xeon).", "Together these used 61 vCPU-minutes."]}}